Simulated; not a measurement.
{"formula": "TiMnRu2", "space_group": "P4/mmm", "property": "magnetocrystalline anisotropy and orbital moments", "method": {"name": "r²SCAN with spin–orbit coupling, in the projected form, by second variation, summed by tetrahedra", "program": "dft", "known_error": "On 20 ferromagnetic metals in our tests, given their measured structures and orders, it had the measured easy direction for 16 and the anisotropy constant within a factor of two for 10, but another order can reverse its sign. r²SCAN has no unique form for spins that can tilt. On 60 random magnets with small cells, in the DFT code but with smearing, older PAW data and coarser k-meshes, the spin–orbit part in its multicollinear form, which we trust less, differed from the projected form's by a median of 21%, and had the other sign for 6. In the projected form, second variation came within 10% of self-consistent runs for 56 of the 58 of those that had both."}, "notes": ["The anisotropy field is 2K/M, the magnetic hardness is √(K/μ₀M²), and the bound on the energy product is for a coercivity as large as that field.", "The anisotropy is for 0 K, and includes the dipolar energy. We haven't tested the orbital moments against measurements.", "The remaining notes are on the crystal's structure and ground state.", "r²SCAN can give a metal moments that are too large, or that the real one lacks, and can choose the wrong order."], "structure": {"cell": {"a": 4.259, "c": 3.064}, "sites": [["Ti", "1a", 0, 0, 0], ["Mn", "1c", 0.5, 0.5, 0], ["Ru", "2e", 0, 0.5, 0.5]], "relaxed_in": "r²SCAN", "starting_structure": "a calculated one from the Alexandria database"}, "values": {"anisotropy_constant_MJ_per_m3": 0.83, "anisotropy_energy_meV_per_magnetic_atom": 0.29, "easy_axis": "c", "direction_is_clear_of_the_k_point_error": true, "anisotropy_field_T": 3.0, "magnetic_hardness_parameter": 1.49, "bound_on_the_energy_product_kJ_per_m3": 93, "spin_magnetisation_T": 0.68, "orbital_moments_μB": {"spins along c": {"Ti": -0.003, "Mn": 0.031, "Ru": 0.019}, "spins along a": {"Ti": -0.005, "Mn": 0.028, "Ru": 0.02}}}, "ground_state": {"method": "r²SCAN", "program": "dft", "energy_above_hull_meV_per_atom": 0, "magnetic_order": "ferromagnetic"}, "notes_on_the_results": {"notes": ["Spin–orbit coupling is added to the collinear state by second variation. In r²SCAN the spin moments within atomic spheres are Ti −0.11, Mn 3.48 μB.", "The easy axis is c. Spins at right angles to it, along a, cost 0.287 meV per magnetic atom more, so K = 0.83 MJ/m³, to within about 0.04 from the k-points and how they are summed.", "In meV per magnetic atom, the energy along a less that along c is made of +0.233 from spin–orbit coupling in second variation with smearing, +0.005 from removing the smearing and +0.049 from the dipolar fields between the atoms (without a sample's shape). Half the change in each element's spin–orbit energy is Ti −0.017, Mn +0.067, Ru +0.184. That splits what two elements cause together equally between them, and would add up to the first part if second order were exact.", "Orbital moments are means over a site's atoms, projected on orthogonalised (Löwdin) atomic orbitals, in second variation, and positive where parallel to the atom's spin.", "The dipolar part is summed over the spin density of the run without spin–orbit coupling. It leaves out each atom's field on itself, taking an atom to be all the points that lie nearest to it.", "In its projected form, r²SCAN sees the spin density only along the direction that is being tested, so a tilt of the spins away from that direction has no exchange field.", "The finest k-mesh has 18,522 points. The directions' energies are summed on it by tetrahedra, which have no smearing but converge more slowly with the k-mesh. The density, the spin and orbital moments and the elements' shares have a Gaussian smearing of 0.1 eV. The PAW data and the cutoff, of 528 eV, are the defaults of the DFT code."]}, "run_times": {"this_property": ["r²SCAN single point (4 atoms, 686 k-points, spin-polarised): 7 s on 4 vCPUs (Intel Xeon).", "NumPy and SciPy, dipolar sum over the spin density: 1 s on 4 vCPUs (Intel Xeon).", "r²SCAN single point with force-theorem magnetic anisotropy, continued from the converged state, 2 runs (4 atoms, 686 k-points, spin-polarised): 52 s (5,488-point k-mesh for the non-self-consistent bands) and 1.7 min (18,522-point k-mesh for the non-self-consistent bands) on 4 vCPUs (Intel Xeon).", "Together these used 11 vCPU-minutes."]}}